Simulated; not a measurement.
{"formula": "Bi2ZnF8", "space_group": "C2/m", "property": "Seebeck coefficient against doping and temperature", "of": {"carriers": "holes"}, "method": {"name": "Boltzmann equation at a constant relaxation time, on r²SCAN's bands with spin–orbit coupling", "program": "The DFT code and BoltzTraP2 26.3.1", "known_error": "In our only tests with gaps over 1 eV in r²SCAN, on three oxides and TiCoSb, whose gaps reach 2.2 eV, it fell short of all 14 measured coefficients, typically by a third."}, "notes": ["BoltzTraP2 interpolated the bands from 285 k-points that symmetry leaves distinct, and misses further points near the edges by about 1 meV.", "Each mass is that of one parabolic band with as many holes and the same conductivity or Seebeck coefficient.", "The values without an axis are for grains of all orientations side by side. In so low a symmetry the axes are the conductivity's principal ones, which are found anew at each doping and temperature.", "While one sign of carrier conducts, the coefficient depends on how the relaxation time changes with energy, and not on its length. The second set of values has scattering in proportion to the density of states, which in doped crystals missed measurements by more, nearly always falling short, and sometimes had the wrong sign.", "Doping only moves the Fermi level in the static crystal's bands, which is crude at 10²¹ per cm³. Phonon drag and polarons are left out, and whether the crystal can be so doped or so heated isn't calculated.", "The remaining notes are on the crystal's structure and ground state.", "Without spin–orbit coupling, the gap in r²SCAN of a compound of Pb, Bi or Po can be far wider than the real one, as it is in PbTe and Bi₂Te₃.", "With spin–orbit coupling a gap in r²SCAN is usually too narrow, so it needn't be nearer the real one than the gap without."], "caution": "Some of these results are doubtful; see the notes after them.", "structure": {"cell": {"a": 9.821, "b": 7.3, "c": 4.714, "beta": 109.96}, "sites": [["Bi", "4i", 0.3223, 0, 0.6485], ["Zn", "2a", 0, 0, 0], ["F", "4i", 0.1286, 0, 0.7573], ["F", "4i", 0.4107, 0, 0.1607], ["F", "8j", 0.1421, 0.1887, 0.2618]], "relaxed_in": "r²SCAN", "starting_structure": "a calculated one from the Alexandria database"}, "values": {"net_doping_per_cm3": [1e+18, 1e+19, 1e+20, 1e+21], "seebeck_coefficient_microvolt_per_K": {"300 K": [634, 436, 244, 87], "600 K": [730, 532, 336, 156], "900 K": [784, 586, 388, 199]}, "seebeck_coefficient_with_scattering_by_density_of_states_microvolt_per_K": {"300 K": [572, 374, 185, 33], "600 K": [664, 465, 270, 93], "900 K": [725, 527, 330, 148]}, "seebeck_coefficient_by_axis_microvolt_per_K": {"best conducting": {"300 K": [628, 430, 237, 90], "600 K": [731, 532, 336, 156], "900 K": [788, 590, 393, 207]}, "second": {"300 K": [636, 438, 246, 79], "600 K": [720, 522, 326, 146], "900 K": [773, 575, 377, 188]}, "third": {"300 K": [641, 443, 251, 96], "600 K": [744, 546, 350, 168], "900 K": [792, 594, 396, 201]}}, "conductivity_over_relaxation_time_1e18_per_ohm_m_s": {"300 K": [0.017, 0.17, 1.6, 13], "600 K": [0.013, 0.13, 1.3, 11], "900 K": [0.01, 0.1, 1.0, 9.2]}, "conductivity_over_relaxation_time_by_axis_1e18_per_ohm_m_s": {"best conducting": {"300 K": [0.02, 0.19, 1.9, 16], "600 K": [0.015, 0.15, 1.5, 13], "900 K": [0.012, 0.12, 1.2, 11]}, "second": {"300 K": [0.019, 0.19, 1.9, 14], "600 K": [0.014, 0.14, 1.4, 11], "900 K": [0.011, 0.11, 1.1, 9.3]}, "third": {"300 K": [0.011, 0.11, 1.1, 9.7], "600 K": [0.0095, 0.095, 0.94, 8.5], "900 K": [0.008, 0.08, 0.8, 7.3]}}, "fermi_level_below_the_valence_band_top_eV": {"300 K": [-0.13, -0.07, 0.0, 0.1], "600 K": [-0.32, -0.2, -0.08, 0.07], "900 K": [-0.53, -0.36, -0.17, 0.02]}, "conductivity_mass_in_electron_masses": {"300 K": [1.7, 1.7, 1.7, 2.1], "600 K": [2.2, 2.2, 2.2, 2.6], "900 K": [2.7, 2.7, 2.8, 3.1]}, "seebeck_mass_in_electron_masses": {"300 K": [3.0, 3.0, 3.0, 3.1], "600 K": [3.1, 3.1, 3.1, 3.2], "900 K": [3.2, 3.2, 3.2, 3.2]}, "highest_power_factor_over_relaxation_time_1e10_W_per_m_K2_s": {"300 K": 12, "600 K": 27, "900 K": 36}, "doping_at_that_power_factor_per_cm3": {"300 K": 4e+20, "600 K": 9e+20, "900 K": 1e+21}, "seebeck_coefficient_at_that_power_factor_microvolt_per_K": {"300 K": 147, "600 K": 161, "900 K": 199}, "gap_of_these_bands_eV": 4.33}, "ground_state": {"method": "r²SCAN", "program": "dft", "energy_above_hull_meV_per_atom": 25, "magnetic_order": "none"}, "notes_on_the_results": {"notes": ["The bands have a gap of 4.33 eV, against a gap of 5.09 eV without spin–orbit coupling.", "Within 0.3 eV of their top, the valence bands have maxima at the zone-boundary point k = (0.5, 0.5, −0.5) (2 valleys). Here k is in the reciprocal axes of the conventional cell. Valleys with a barrier of under 15 meV between them count as one.", "The highest power factor is sought among the dopings of 10¹⁷ to 10²¹ per cm³ that give the coefficient the carriers' own sign, and leave the Fermi level within 0.5 eV of the gap. At 900 K it is still rising at one of those limits."]}, "run_times": {"this_property": ["r²SCAN+SOC single point with band energies, 3 runs (11 atoms, 60 k-points): from 7 s (bands at 13 k-points) to 25 s (bands at 234 k-points) on 16 vCPUs (AMD EPYC), summing to 47 s.", "BoltzTraP2, band interpolation and Boltzmann transport (11 atoms, 6 bands, 285 irreducible k-points): 9 s on 4 vCPUs (AMD EPYC).", "BoltzTraP2, band interpolation and search for valleys (11 atoms, 6 bands, 285 irreducible k-points): 5 s on 4 vCPUs (AMD EPYC).", "Together these used 13 vCPU-minutes."]}}